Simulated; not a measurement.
{"material": "amorphous SiO₂/largely crystalline HfO₂ with an oxide layer of 75% Ba and 25% Gd", "family": "dipole layers between amorphous silica and largely crystalline hafnia", "design": {"dopant": "Gd", "codopant": "Ba", "share": 75}, "added_cations_1e14_per_cm2": {"Ba": 5.44, "Gd": 1.81}, "method": "Learned potentials made this structure. NEP89 quenched the two films, and PET-MAD relaxed them, and then, with every mass set to 25 u, melted the middle of the stack at 5000 K, held it at 3200 K for 4.5 ps, cooled it to 1400 K in 9 ps and then to 100 K, and relaxed it. r²SCAN in VASP at 420 eV (PAW, Γ point, dipole correction) then relaxed it for up to 12 steps, towards 0.12 eV/Å. Atoms tagged 0 stayed where the potentials put them, and those tagged 2 moved as one body. A threshold shift is the vacuum step of a blank, which is the same stack with a layer of HfO₂, less this stack's. The learned potential is poor for open 4f shells, so it melted Y in place of Gd, and only the DFT relaxation tells the two apart. There Gd is trivalent, with its 4f electrons held in the core, so their levels are left out of the gap. Our DFT code has no PAW file of Eu, Gd or Yb with 4f in the core, so VASP calculated these cells. The undoped ones are our DFT code's.", "check_against_measurements": "This method missed its check: for six elements, differences between mean shifts were 0.32 V off, where 0.25 was allowed and predicting no change gives 0.44. That supports a large change's direction, and not its size. The other quantities are unchecked. No measured shift was compared for Ba. Measured with Gd alone, in other stacks: about −0.35 V from a cap of unknown dose, though +0.11 V without the gate's silicon overlayer (Caraveo-Frescas et al., Applied Physics Letters, 2012).", "limits": "There is no silicon channel, gate metal or fixed charge, and the layer was put at the interface by hand. The potentials have no explicit long-range electrostatics. PET-MAD's energies favour large dipoles more than r²SCAN's do, so it probably exaggerates differences between layers. The slab's free faces can set its gap. The melt's height is fixed by an assumed volume for each oxide, which the added thickness mostly repeats.", "note": "This is one small glass. Its step scatters from glass to glass by 0.6 to 1.2 V, depending on the layer, so only the mean of many is a prediction. A state's shares are of its weight inside VASP's PAW spheres, and another division would give other shares.", "zero_of_the_shifts": "The blank only adds HfO₂ to HfO₂, which should shift nothing, yet its vacuum step lies 0.26 ± 0.05 V from that of the stack with no layer, for an unknown cause. So the zero of these shifts is unsure by about that much, and those from the blank were mostly more negative than the measured ones.", "threshold_shift_of_all_cells_V": {"mean": -1.005, "standard_error": 0.079, "cells": 126, "mean_from_the_stack_with_no_layer": -0.74}, "r2SCAN": {"vacuum_step_hafnia_less_silica_eV": -0.241, "slab_gap_eV": 4.034, "highest_filled_state_shares": {"Si": 0.0, "O": 0.91, "Hf": 0.09, "Ba": 0.0, "Gd": 0.0}, "lowest_empty_state_shares": {"Si": 0.27, "O": 0.56, "Hf": 0.04, "Ba": 0.08, "Gd": 0.05}, "threshold_shift_V": -1.285, "largest_force_left_eV_per_angstrom": 0.113, "dopants": {"Ba": {"effective_coordination_number": 5.39, "oxygen_bond_angstrom": 2.708, "share_of_its_oxygens_on_Si": 0.56, "share_of_its_oxygens_on_Hf": 0.4}, "Gd": {"effective_coordination_number": 5.01, "oxygen_bond_angstrom": 2.281, "share_of_its_oxygens_on_Si": 0.33, "share_of_its_oxygens_on_Hf": 0.56}}, "Si_O_Si_bridges": 44, "oxygens_on_one_Si": 8, "O_O_bonds": 0}, "structure_from_the_learned_potentials": {"cell_angstrom": [10.5, 10.5, 30.0], "elements": "Si Si O O Si O Si O Si Si O O O O O O Si O O Si O O Si O O O O O Si O O O O Si O O Si Si O O Si O Si Si O O Si Si O O O O O O Si O O O O O O O Si O O Si O Si Si O O Si O O O Hf Hf O Hf Hf O Hf Hf O O O O O O Hf O O O O O O O O O Hf Hf O O O Hf Hf O O O Hf O O O O Hf O Hf O O Hf Hf O Hf Hf Hf Hf O O O O O Hf O Hf O O O O O Hf O O O Hf O Ba Gd O O O O Gd Ba Ba Ba O O O O Ba Ba", "tags": "10101111000111100010000110110000000110011110001110101001110001100001000111221222111212212211122122212112111212222121112212112121112222112121112211111111111111111", "positions_angstrom": [[0.058, 5.114, 11.092], [3.743, 7.962, 6.344], [9.51, 4.653, 12.327], [6.683, 7.696, 8.239], [9.173, 5.633, 13.626], [1.321, 7.902, 9.65], [6.718, 9.925, 11.964], [2.683, 5.581, 9.319], [7.82, 4.75, 7.397], [2.595, 2.684, 7.673], [5.491, 1.182, 6.51], [0.165, 9.948, 12.921], [3.453, 4.749, 13.238], [5.935, 0.53, 12.862], [6.135, 9.875, 10.464], [7.615, 5.301, 8.915], [2.109, 6.927, 8.653], [10.08, 1.79, 8.51], [6.525, 6.888, 10.625], [6.416, 6.373, 9.123], [4.412, 10.348, 8.472], [3.906, 3.559, 7.993], [4.159, 0.345, 6.936], [10.188, 1.306, 14.81], [8.23, 4.781, 14.624], [9.396, 4.462, 7.234], [3.489, 1.459, 13.531], [4.38, 1.223, 10.894], [6.806, 7.455, 6.627], [1.114, 6.364, 7.521], [6.284, 1.548, 9.007], [2.072, 2.208, 9.11], [2.573, 7.153, 5.492], [4.028, 4.717, 9.113], [5.128, 5.672, 8.461], [0.196, 3.667, 10.301], [10.187, 7.782, 9.666], [6.64, 1.864, 7.441], [7.368, 5.939, 6.372], [1.329, 5.727, 11.751], [9.862, 10.254, 11.574], [9.822, 6.275, 10.148], [0.056, 10.218, 14.567], [9.496, 8.738, 6.699], [3.752, 9.564, 6.044], [1.523, 3.654, 7.0], [4.669, 1.565, 12.499], [0.531, 2.192, 9.737], [4.513, 4.424, 10.647], [0.493, 5.216, 5.304], [10.454, 6.254, 14.337], [6.892, 3.44, 7.164], [8.262, 0.018, 11.961], [9.544, 8.254, 8.26], [1.056, 6.641, 5.929], [9.259, 9.463, 15.222], [8.194, 6.777, 12.908], [0.086, 1.068, 10.886], [3.296, 7.754, 7.908], [2.926, 1.389, 6.783], [8.011, 1.134, 7.044], [9.735, 8.923, 10.703], [4.688, 4.515, 12.293], [10.473, 7.84, 5.747], [5.292, 7.533, 6.011], [9.605, 1.288, 7.016], [10.063, 10.273, 6.634], [5.246, 0.511, 9.704], [0.107, 3.94, 6.296], [7.954, 8.522, 6.157], [10.096, 2.412, 5.907], [6.751, 6.902, 12.196], [0.382, 0.551, 18.846], [0.205, 9.299, 20.903], [1.939, 4.042, 22.879], [8.658, 0.541, 24.261], [7.022, 2.133, 19.433], [4.657, 7.547, 22.686], [3.412, 0.543, 24.27], [6.072, 2.293, 23.16], [0.698, 7.353, 19.09], [4.063, 6.947, 17.266], [1.839, 2.16, 18.741], [9.909, 4.045, 22.675], [0.678, 2.269, 20.982], [9.908, 0.544, 22.679], [4.708, 2.296, 24.637], [2.975, 8.778, 20.771], [4.657, 0.547, 22.683], [0.825, 5.793, 23.161], [5.853, 0.781, 18.58], [8.613, 2.465, 20.719], [8.147, 0.268, 19.666], [9.906, 7.544, 22.676], [1.938, 7.545, 22.881], [7.313, 9.522, 17.11], [9.956, 2.296, 24.635], [7.516, 9.294, 24.685], [7.515, 5.789, 24.69], [9.793, 7.357, 20.526], [6.072, 9.293, 23.163], [2.337, 5.842, 17.204], [8.649, 5.561, 20.247], [2.265, 2.294, 24.696], [1.832, 5.502, 19.11], [9.843, 0.712, 20.579], [2.965, 0.579, 19.037], [2.266, 9.294, 24.695], [0.671, 5.692, 21.019], [3.41, 7.543, 24.272], [7.187, 0.543, 22.869], [4.658, 4.051, 22.685], [1.937, 0.543, 22.882], [4.366, 7.869, 15.603], [0.825, 2.293, 23.164], [5.75, 2.504, 21.013], [7.088, 6.15, 18.918], [3.658, 6.111, 19.665], [9.957, 9.29, 24.635], [8.661, 7.54, 24.262], [9.879, 3.992, 20.572], [7.514, 2.291, 24.684], [1.895, 9.447, 19.331], [4.586, 7.713, 20.654], [0.824, 9.292, 23.164], [6.721, 9.526, 19.015], [7.188, 4.043, 22.87], [5.565, 7.737, 18.727], [0.493, 3.97, 18.874], [6.424, 8.466, 12.652], [7.184, 7.541, 22.877], [3.41, 4.043, 24.272], [9.956, 5.791, 24.632], [8.66, 4.041, 24.26], [8.221, 2.596, 17.86], [5.706, 5.733, 17.058], [4.707, 5.794, 24.647], [8.168, 7.937, 19.504], [2.264, 5.794, 24.691], [4.777, 4.176, 20.489], [3.03, 3.663, 19.599], [5.83, 5.91, 21.003], [4.709, 9.296, 24.641], [6.07, 5.791, 23.168], [2.842, 8.557, 17.85], [0.059, 7.536, 16.579], [8.462, 0.819, 16.498], [7.19, 2.124, 15.432], [5.775, 5.724, 12.728], [5.953, 9.147, 20.97], [8.29, 5.939, 17.409], [7.258, 4.068, 16.526], [6.981, 7.699, 15.464], [1.792, 3.184, 14.591], [2.317, 7.185, 13.406], [6.284, 4.118, 19.048], [5.43, 3.051, 12.563], [2.212, 2.256, 16.873], [1.401, 9.568, 15.174], [8.072, 2.492, 13.202], [3.674, 0.064, 16.248]]}, "structure_after_r2SCAN": {"cell_angstrom": [10.5, 10.5, 30.0], "elements": "Si Si O O Si O Si O Si Si O O O O O O Si O O Si O O Si O O O O O Si O O O O Si O O Si Si O O Si O Si Si O O Si Si O O O O O O Si O O O O O O O Si O O Si O Si Si O O Si O O O Hf Hf O Hf Hf O Hf Hf O O O O O O Hf O O O O O O O O O Hf Hf O O O Hf Hf O O O Hf O O O O Hf O Hf O O Hf Hf O Hf Hf Hf Hf O O O O O Hf O Hf O O O O O Hf O O O Hf O Ba Gd O O O O Gd Ba Ba Ba O O O O Ba Ba", "tags": "10101111000111100010000110110000000110011110001110101001110001100001000111221222111212212211122122212112111212222121112212112121112222112121112211111111111111111", "positions_angstrom": [[0.102, 5.122, 11.08], [3.743, 7.962, 6.344], [9.568, 4.633, 12.303], [6.683, 7.696, 8.239], [9.2, 5.602, 13.597], [1.323, 7.927, 9.62], [6.745, 9.9, 11.955], [2.682, 5.578, 9.3], [7.82, 4.75, 7.397], [2.595, 2.684, 7.673], [5.491, 1.182, 6.51], [0.216, 9.926, 12.907], [3.436, 4.703, 13.235], [5.949, 0.506, 12.833], [6.171, 9.865, 10.444], [7.615, 5.301, 8.915], [2.109, 6.927, 8.653], [10.08, 1.79, 8.51], [6.492, 6.874, 10.623], [6.416, 6.373, 9.123], [4.412, 10.348, 8.472], [3.906, 3.559, 7.993], [4.159, 0.345, 6.936], [10.219, 1.267, 14.794], [8.247, 4.734, 14.565], [9.396, 4.462, 7.234], [3.495, 1.4, 13.523], [4.378, 1.185, 10.888], [6.806, 7.455, 6.627], [1.114, 6.364, 7.521], [6.284, 1.548, 9.007], [2.072, 2.208, 9.11], [2.573, 7.153, 5.492], [4.028, 4.717, 9.113], [5.128, 5.672, 8.461], [0.229, 3.68, 10.273], [10.192, 7.781, 9.667], [6.64, 1.864, 7.441], [7.368, 5.939, 6.372], [1.37, 5.775, 11.708], [9.886, 10.242, 11.584], [9.838, 6.268, 10.126], [0.096, 10.176, 14.56], [9.496, 8.738, 6.699], [3.752, 9.564, 6.044], [1.523, 3.654, 7.0], [4.673, 1.528, 12.493], [0.535, 2.192, 9.741], [4.504, 4.412, 10.643], [0.493, 5.216, 5.304], [10.47, 6.235, 14.315], [6.892, 3.44, 7.164], [8.284, -0.008, 11.976], [9.544, 8.254, 8.26], [1.056, 6.641, 5.929], [9.289, 9.41, 15.169], [8.204, 6.723, 12.862], [0.088, 1.069, 10.888], [3.296, 7.754, 7.908], [2.926, 1.389, 6.783], [8.011, 1.134, 7.044], [9.742, 8.922, 10.699], [4.674, 4.486, 12.292], [10.473, 7.84, 5.747], [5.292, 7.533, 6.011], [9.605, 1.288, 7.016], [10.063, 10.273, 6.634], [5.258, 0.495, 9.706], [0.107, 3.94, 6.296], [7.954, 8.522, 6.157], [10.096, 2.412, 5.907], [6.746, 6.869, 12.19], [0.568, 0.615, 18.804], [0.362, 9.35, 20.824], [2.092, 4.094, 22.782], [8.811, 0.593, 24.164], [7.179, 2.166, 19.364], [4.81, 7.598, 22.589], [3.564, 0.595, 24.174], [6.225, 2.344, 23.063], [0.859, 7.415, 19.036], [4.156, 6.99, 17.226], [2.0, 2.217, 18.718], [10.062, 4.097, 22.578], [0.823, 2.327, 20.898], [10.061, 0.596, 22.582], [4.86, 2.348, 24.54], [3.136, 8.843, 20.725], [4.81, 0.599, 22.586], [0.978, 5.845, 23.064], [6.019, 0.814, 18.524], [8.778, 2.508, 20.61], [8.335, 0.309, 19.515], [10.059, 7.596, 22.579], [2.091, 7.597, 22.784], [7.305, 9.489, 17.026], [10.109, 2.348, 24.538], [7.669, 9.346, 24.588], [7.668, 5.841, 24.593], [9.952, 7.415, 20.447], [6.225, 9.345, 23.066], [2.428, 5.918, 17.172], [8.815, 5.615, 20.143], [2.418, 2.345, 24.599], [1.981, 5.546, 19.074], [9.996, 0.764, 20.495], [3.124, 0.647, 19.013], [2.419, 9.346, 24.598], [0.814, 5.743, 20.934], [3.563, 7.595, 24.175], [7.34, 0.595, 22.772], [4.81, 4.102, 22.588], [2.09, 0.595, 22.785], [4.403, 7.849, 15.52], [0.978, 2.345, 23.067], [5.917, 2.568, 20.927], [7.229, 6.199, 18.863], [3.802, 6.171, 19.589], [10.11, 9.341, 24.538], [8.814, 7.591, 24.165], [10.026, 4.043, 20.5], [7.667, 2.342, 24.587], [2.064, 9.514, 19.296], [4.729, 7.764, 20.573], [0.977, 9.344, 23.067], [6.872, 9.552, 18.964], [7.341, 4.095, 22.773], [5.718, 7.769, 18.675], [0.649, 4.02, 18.819], [6.446, 8.441, 12.634], [7.337, 7.593, 22.78], [3.563, 4.095, 24.174], [10.109, 5.842, 24.535], [8.813, 4.092, 24.163], [8.314, 2.645, 17.768], [5.757, 5.775, 17.024], [4.86, 5.846, 24.55], [8.34, 7.984, 19.403], [2.417, 5.846, 24.594], [4.942, 4.227, 20.414], [3.181, 3.732, 19.551], [5.985, 5.958, 20.913], [4.862, 9.348, 24.544], [6.223, 5.843, 23.071], [3.055, 8.631, 17.854], [0.051, 7.5, 16.579], [8.464, 0.807, 16.445], [7.154, 2.092, 15.361], [5.76, 5.7, 12.718], [6.108, 9.184, 20.888], [8.358, 5.975, 17.311], [7.224, 4.072, 16.478], [7.022, 7.684, 15.403], [1.788, 3.13, 14.575], [2.346, 7.199, 13.487], [6.426, 4.161, 18.968], [5.419, 3.019, 12.541], [2.369, 2.296, 16.848], [1.441, 9.539, 15.179], [8.058, 2.487, 13.148], [3.803, 0.102, 16.237]]}, "run_times": ["melt and quench of 2 cells with the learned potential PET-MAD, 64 runs (161 atoms): 1,948 to 7,378 s each on 4 vCPUs (AMD EPYC, Intel Xeon).", "r²SCAN relaxation in VASP, 126 runs (161 atoms): 1,208 to 7,001 s each on 16 vCPUs (AMD EPYC, Intel Xeon).", "HSE06 single point in VASP, 4 runs (161 atoms): 1,937 to 2,268 s each on 16 vCPUs (AMD EPYC)."]}